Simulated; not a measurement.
{"series": "Guests put into the same voids of amorphous W₆₄B₂₀N₁₆, in which only the guest changes", "guest": "Zr", "host": "amorphous W₆₄B₂₀N₁₆", "what": "One extra Zr atom, put in turn into each cell's roomiest void and the roomiest that lies 4.5 Å or more from that, and the lowest way that was found out of the place in which it comes to rest. That can be the site of a host atom, which it has pushed away. These are single hops, often uphill or with neighbours moving too, and not a path across the film.", "method": "Plane-wave PAW DFT in our DFT code, in neutral cells at the host's own lattice, with a Gaussian smearing of 0.1 eV and no vibrational terms. r²SCAN relaxed the atoms to about 0.025 eV/Å, and ran climbing-image elastic bands to 0.06, at the one k-point (¼, ¼, ¼) and without the program's default test that a top has only one unstable direction. Its energies are single points with a search for lower electronic states, on a shifted 2×2×2 mesh, with a smooth cutoff centred on 510 eV, and are extrapolated to no smearing. PBEsol and RPBE have the same structures, scaled to the host's volume in that functional, with no relaxation or search of their own, so a very low barrier can come out negative. They start from r²SCAN's state, or for a foreign guest from V to Ni afresh, with a moment on it.", "search": "The learned potential PET-MAD-S 1.6 let the guest fall, up to six times, to any lower state that it found within 2 Å or behind a barrier under 0.3 eV. It then pulled it in up to 16 directions until it rested in a well 2 Å or more away, and relaxed up to six of those paths. r²SCAN ran up to four of the lowest. From r²SCAN's start, another learned potential then made bands to up to 32 points around the guest, and r²SCAN ran up to three of the lowest. Where r²SCAN met a lower start, both searches proposed again from there, for up to six rounds in all. r²SCAN's lowest band from the last start that moves the guest 1.8 Å or more is given, with any that ends in a well preferred.", "definitions": "The solution energy is the cell's with the guest, less the host's and that of an atom of the guest's element. Where the host relaxed to a lower state once the guest was taken out, that state is the reference (host_settled_by_eV). The barrier is the path's top over its start, and the top over the element is the sum of those two. Any settling of the glass along the path counts in its top and end. Where the guest's resting place includes the chief moves of a still lower state, which the same cell reached once a guest was taken out in another run, that one is the reference (host_settled_in_another_run_by_eV). An element's reference is its crystal, relaxed in each functional: hexagonal close-packed Zr. A rate is (kT/h) exp(−barrier/kT), with that prefactor assumed, for a guest that is already at the start. It ignores the hop back, and so is no rate of diffusion. Neighbours lie within 0.45 Å of the sum of the two covalent radii. Charges and volumes are Bader's, and are null where the program warned of unstable basins at or beside the guest, and for Be, whose charges proved erratic. Moments are Hirshfeld's, and in a host that is otherwise no magnet a small one on the cell alone may be an artefact. atoms_near lists those within 3.6 Å of the guest, by their x, y and z from it in Å. band is at the one k-point, and gives each image's distance of the guest from its start in Å, and its energy in eV. Of the other bands, an unfinished one was usually stopped as too high, so its top is no saddle, and one to no well ends under 0.05 eV below its top. band's_warnings are the program's own codes. estimated_change_at_a_relaxed_volume_eV comes from the pressures and the bulk modulus, and isn't included in any value.", "lab_check": "This missed its check. It rests on three loose measurements of Cu's activation energy, with a mark of 25% on average. The last probably includes the energy of solution, and our mean top over the element is 58% under it. We found no value that we could use for amorphous Ta–N, Ta–Si–N, Ti–Si–N, W–N or a carbide. In 32 scored cases in metallic glasses the same barrier was on average 53% off, and too low in all. So these single hops' barriers and rates shouldn't be taken for those of long-range diffusion. No solution energy was checked.", "known_errors": "Sites differ, so in nitrides and carbides a case's mean solution energy has a standard error of about 0.24 eV (34% of its typical size), and its mean barrier one of 0.23 eV (18%). In other hosts those are 0.16 eV (26%) and 0.18 eV (16%). A missed path leaves a barrier too high, and a missed site leaves a solution energy too high and usually its barrier too low. A settling of the glass that no run exposed counts as binding, and leaves a solution energy too low. The later rounds of the search lowered the first round's top by over 0.1 eV in 161 of 791 voids. In 5% of hops the motion across the top is chiefly the host's, so the barrier of the guest's own step may differ. In 15 cases, a search twice as hard from another seed moved 90 solution energies by a mean of 0.24 eV (31% of their mean size): 22 down and 14 up by over 0.1 eV, and at worst by 2.0. It moved 88 barriers by a mean of 0.29 eV (22% of their mean size): 22 down and 24 up by over 0.1 eV, and at worst by 2.5. It moved those 15 cases' mean barriers by a mean of 0.16 eV (12% of their mean size). Going from the one k-point to the mesh moved 1309 barriers of voids and vacancies by a mean of 0.05 eV (5% of their mean size), and a 3×3×3 mesh then moved 16 voids' barriers by a mean of 0.02 eV (1% of their mean size). VASP's r²SCAN, on the same structures, differed from 23 barriers by a mean of 0.005 eV (0.5% of their mean size). The test of a top's order left 13 voids' barriers unchanged, 12 of them in metallic glasses. Three more, in trial cells of nitrides, gave no comparison, as the repeat found a lower start. No larger cell was tried.", "the_host": {"cells": "3 periodic cells with no surface, chosen from four or five for a low energy and no strong Bragg peak, though so small a cell can be partly ordered or demixed. Learned potentials quenched them from the melt (NEP89, under 1 GPa, at about 10 and 200 K/ps; PET-MAD-S 1.6 at about 400 K/ps), with springs to keep hot anions from pairing. The learned PET-MAD-S 1.6 annealed each briefly and kept whichever of 630 or more local disturbances, swaps of unlike atoms among them, lowered it, and r²SCAN relaxed it to about zero stress. Such a glass can still settle further, and a deposited film can be more porous, less pure or crystalline.", "atoms_in_a_cell": {"B": 22, "N": 18, "W": 70}, "in_r²SCAN_without_spin": {"density_g_cm3": 16.06, "one_cell's_rough_bulk_modulus_GPa": 290, "states_at_the_Fermi_level_per_eV_and_atom": 0.43, "mean_Bader_charges_e": {"B": -0.95, "N": -1.54, "W": 0.7}}}, "over_the_voids": {"solution_energy_eV": {"count": 6, "mean": {"RPBE": -0.27}, "r²SCAN's_range": [-2.3, 1.33], "r²SCAN's_standard_error": 0.54, "methods'_agreement_beyond_0.05_eV": {"on_each_member's_sign": {"agree": 5, "disagree": 0, "too_close_to_tell": 1}, "on_each_pair's_order": {"agree": 14, "disagree": 1}}}, "barrier_eV": {"count": 6, "mean": {"r²SCAN": 2.77, "PBEsol": 2.82, "RPBE": 2.62}, "r²SCAN's_range": [4.16], "r²SCAN's_standard_error": 0.43, "methods'_agreement_beyond_0.05_eV": {"on_each_member's_sign": {"agree": 6, "disagree": 0}, "on_each_pair's_order": {"agree": 14, "disagree": 1}}}, "top_over_the_element_eV": {"count": 6, "mean": {"r²SCAN": 2.37, "PBEsol": 2.43, "RPBE": 2.35}, "r²SCAN's_range": [1.24, 3.31], "r²SCAN's_standard_error": 0.34, "methods'_agreement_beyond_0.05_eV": {"on_each_member's_sign": {"agree": 6, "disagree": 0}, "on_each_pair's_order": {"agree": 13, "disagree": 1, "too_close_to_tell": 1}}}}, "voids": [{"cell": 1, "doubts": ["Some of these results are doubtful; see the notes after them."], "barrier_eV": {"PBEsol": 1.29, "RPBE": 1.31}, "end_over_start_eV": {"PBEsol": -0.04, "RPBE": -0.16}, "log10_of_the_hop's_rate_per_s": {"100 °C": {"r²SCAN": -5.2, "PBEsol": -4.5, "RPBE": -4.8, "spread": 0.7}, "400 °C": {"r²SCAN": 3.1, "PBEsol": 3.5, "RPBE": 3.3, "spread": 0.4}}, "in_r²SCAN": {"start's_distance_from_the_void_Å": 0.3, "at_the_start": {"neighbours": {"B": {"count": 1, "shortest_Å": 2.33, "mean_Å": 2.33}, "N": {"count": 3, "shortest_Å": 2.09, "mean_Å": 2.23}, "W": {"count": 11, "shortest_Å": 2.64, "mean_Å": 3.04}}, "charge_e": 1.63, "volume_Å³": 11.3, "moment_μB": 0.0, "atoms_near": "N -1.66 -0.55 1.15; N 0.39 2.15 0.51; B 0.12 -1.84 -1.42; N 1.27 -0.95 1.73; W 1.53 1.10 1.85; W 1.42 -2.37 0.24; W -1.42 -2.41 0.00; W 1.33 2.10 -1.31; W -1.27 1.05 -2.40; W -1.53 2.49 0.02; N -2.67 1.00 -0.88; W 0.92 -0.38 -2.82; W -1.09 0.71 2.90; W 3.17 -0.49 -0.78; W -3.27 0.64 1.08; W -1.56 -1.46 -2.88"}, "host_atoms_displaced_over_1_Å_at_the_start": {}, "rise_in_the_cell's_pressure_on_insertion_GPa": 4.76, "estimated_change_at_a_relaxed_volume_eV": {"solution_energy": -0.35, "barrier": -0.06}, "at_the_top": {"neighbours": {"B": {"count": 1, "shortest_Å": 2.45, "mean_Å": 2.45}, "N": {"count": 3, "shortest_Å": 2.19, "mean_Å": 2.24}, "W": {"count": 13, "shortest_Å": 2.69, "mean_Å": 3.17}}, "charge_e": 1.68, "volume_Å³": 11.9, "moment_μB": 0.0}, "moving_most_across_the_top": "W, 3.1 Å from the guest", "at_the_end": {"neighbours": {"B": {"count": 1, "shortest_Å": 2.49, "mean_Å": 2.49}, "N": {"count": 3, "shortest_Å": 2.12, "mean_Å": 2.33}, "W": {"count": 11, "shortest_Å": 2.58, "mean_Å": 3.03}}, "charge_e": 1.57, "volume_Å³": 11.8, "moment_μB": 0.0}, "jump_Å": 3.01, "neighbours_left_behind": 9, "other_atoms_that_moved_over_1_Å": ["W 2.4"], "band": [[0.0, 0.0], [0.2, 0.39], [0.5, 0.09], [0.5, 0.78], [0.4, 1.25], [0.4, 0.7], [0.7, 0.77], [1.4, 1.05], [1.9, 0.93], [2.7, 0.37], [3.0, -0.17]], "other_bands'_tops_eV": ["1.68", "2.52 (unfinished)", "3.51 (unfinished)"], "moved_with_spin": false, "rise_in_the_cell's_pressure_from_start_to_top_GPa": 0.37}, "notes_on_the_results": {"doubts": ["The motion across the top is chiefly that of other atoms, so the barrier of the hopping atom's own step may differ."]}}, {"cell": 1, "solution_energy_eV": {"PBEsol": -0.11, "RPBE": -0.23}, "barrier_eV": {"r²SCAN": 3.8, "PBEsol": 3.42, "RPBE": 3.57}, "top_over_the_element_eV": {"r²SCAN": 3.23, "PBEsol": 3.31, "RPBE": 3.34}, "end_over_start_eV": {"r²SCAN": 3.36, "PBEsol": 3.14, "RPBE": 3.18}, "log10_of_the_hop's_rate_per_s": {"100 °C": {"r²SCAN": -38.4, "PBEsol": -33.3, "RPBE": -35.3, "spread": 5.1}, "400 °C": {"r²SCAN": -15.3, "PBEsol": -12.5, "RPBE": -13.6, "spread": 2.8}}, "in_r²SCAN": {"start's_distance_from_the_void_Å": 1.2, "at_the_start": {"neighbours": {"B": {"count": 1, "shortest_Å": 2.5, "mean_Å": 2.5}, "N": {"count": 4, "shortest_Å": 2.2, "mean_Å": 2.34}, "W": {"count": 12, "shortest_Å": 2.78, "mean_Å": 3.18}}, "charge_e": 1.79, "volume_Å³": 12.0, "moment_μB": 0.0}, "host_atoms_displaced_over_1_Å_at_the_start": {"B": 1, "N": 1, "W": 1}, "rise_in_the_cell's_pressure_on_insertion_GPa": 5.21, "estimated_change_at_a_relaxed_volume_eV": {"solution_energy": -0.42, "barrier": 0.05}, "at_the_top": {"neighbours": {"B": {"count": 2, "shortest_Å": 2.48, "mean_Å": 2.49}, "N": {"count": 3, "shortest_Å": 2.18, "mean_Å": 2.24}, "W": {"count": 9, "shortest_Å": 2.68, "mean_Å": 3.03}}, "charge_e": 1.74, "volume_Å³": 11.7, "moment_μB": 0.0}, "moving_most_across_the_top": "the guest", "at_the_end": {"neighbours": {"B": {"count": 2, "shortest_Å": 2.56, "mean_Å": 2.57}, "N": {"count": 3, "shortest_Å": 2.2, "mean_Å": 2.26}, "W": {"count": 10, "shortest_Å": 2.79, "mean_Å": 3.12}}, "charge_e": 1.87, "volume_Å³": 12.1, "moment_μB": 0.0}, "jump_Å": 2.19, "neighbours_left_behind": 9, "other_atoms_that_moved_over_1_Å": ["B 2.4", "W 2.1", "N 1.5", "W 1.4", "W 1.3", "N 1.2", "B 1.2", "W 1.1", "W 1.1"], "band": [[0.0, 0.0], [0.4, 1.32], [1.6, 1.8], [1.3, 2.7], [1.8, 3.15], [2.2, 3.59], [2.2, 3.24]], "other_bands'_tops_eV": ["8.26 (unfinished)"], "moved_with_spin": false, "rise_in_the_cell's_pressure_from_start_to_top_GPa": -0.3}}, {"cell": 2, "solution_energy_eV": {"r²SCAN": -2.3, "PBEsol": -2.12, "RPBE": -1.97}, "barrier_eV": {"r²SCAN": 4.16, "PBEsol": 4.0, "RPBE": 3.99}, "top_over_the_element_eV": {"r²SCAN": 1.85, "PBEsol": 1.88, "RPBE": 2.03}, "end_over_start_eV": {"r²SCAN": 3.63, "PBEsol": 3.73, "RPBE": 3.31}, "log10_of_the_hop's_rate_per_s": {"100 °C": {"r²SCAN": -43.2, "PBEsol": -41.1, "RPBE": -41.0, "spread": 2.2}, "400 °C": {"r²SCAN": -18.0, "PBEsol": -16.8, "RPBE": -16.7, "spread": 1.3}}, "host_settled_in_another_run_by_eV": {"r²SCAN": 0.15}, "in_r²SCAN": {"start's_distance_from_the_void_Å": 1.4, "at_the_start": {"neighbours": {"B": {"count": 2, "shortest_Å": 2.73, "mean_Å": 2.85}, "N": {"count": 3, "shortest_Å": 2.1, "mean_Å": 2.23}, "W": {"count": 12, "shortest_Å": 2.81, "mean_Å": 3.2}}, "charge_e": 1.87, "volume_Å³": 12.3, "moment_μB": 0.0, "atoms_near": "N 1.26 0.20 1.67; N 0.87 1.84 -0.94; N 0.30 -0.60 -2.23; B 0.26 -2.60 0.79; W -0.46 -2.40 -1.40; W -2.24 1.88 -0.42; B -1.48 1.92 1.70; W -0.50 0.19 2.92; W -2.82 -0.84 -0.72; W -1.64 -2.26 1.46; W 2.59 1.81 0.12; W 1.85 0.86 -2.53; W -1.44 0.17 -2.91; W -0.04 3.32 0.27; W -2.90 0.14 1.83; N 2.95 -0.65 -1.63; W 1.36 -1.61 2.78"}, "host_atoms_displaced_over_1_Å_at_the_start": {"B": 1, "N": 1, "W": 1}, "rise_in_the_cell's_pressure_on_insertion_GPa": 4.05, "estimated_change_at_a_relaxed_volume_eV": {"solution_energy": -0.22, "barrier": 0.03}, "at_the_top": {"neighbours": {"B": {"count": 1, "shortest_Å": 2.64, "mean_Å": 2.64}, "N": {"count": 4, "shortest_Å": 2.2, "mean_Å": 2.46}, "W": {"count": 10, "shortest_Å": 2.64, "mean_Å": 3.04}}, "charge_e": 1.54, "volume_Å³": 12.1, "moment_μB": 0.0, "atoms_near": "N -1.63 0.45 -1.41; N -0.07 1.07 2.12; N 2.39 -0.15 -0.62; W 2.19 -0.03 1.48; B -1.53 -1.41 1.63; W 0.19 -2.51 -1.03; W -0.41 2.11 -1.70; W -2.50 -1.17 -0.43; N 0.72 -1.07 -2.48; W 0.36 -2.39 1.68; W 0.49 2.73 1.06; N -1.35 2.72 0.15; W -2.16 1.26 1.87; N 2.42 2.02 0.94; N 1.11 -0.97 2.98; W 2.47 1.87 -1.20; W -1.19 -0.59 -3.16"}, "moving_most_across_the_top": "the guest", "at_the_end": {"neighbours": {"N": {"count": 3, "shortest_Å": 2.14, "mean_Å": 2.15}, "W": {"count": 11, "shortest_Å": 2.77, "mean_Å": 3.16}}, "charge_e": 1.7, "volume_Å³": 12.3, "moment_μB": 0.0}, "jump_Å": 3.41, "neighbours_left_behind": 13, "other_atoms_that_moved_over_1_Å": ["W 1.8", "N 1.7", "N 1.5", "W 1.1"], "band": [[0.0, 0.0], [0.3, 0.17], [0.2, 0.27], [0.3, 0.46], [1.7, 3.7], [2.4, 3.95], [2.9, 3.63], [3.0, 2.88], [3.1, 2.61], [3.3, 2.44], [3.4, 3.4]], "band_ended_unconverged_with_forces_eV_Å": {"at_its_top": 0.007, "largest": 0.118}, "other_bands'_tops_eV": ["5.12 (unfinished)", "6.91 (unfinished)", "7.43 (unfinished)"], "moved_with_spin": false, "rise_in_the_cell's_pressure_from_start_to_top_GPa": -0.31}}, {"cell": 2, "solution_energy_eV": {"r²SCAN": 1.33, "PBEsol": 0.97, "RPBE": 1.22}, "barrier_eV": {"r²SCAN": 1.98, "PBEsol": 2.31, "RPBE": 1.86}, "top_over_the_element_eV": {"r²SCAN": 3.31, "PBEsol": 3.28, "RPBE": 3.08}, "end_over_start_eV": {"r²SCAN": 0.23, "PBEsol": 0.5, "RPBE": 0.31}, "log10_of_the_hop's_rate_per_s": {"100 °C": {"r²SCAN": -13.8, "PBEsol": -18.3, "RPBE": -12.2, "spread": 6.1}, "400 °C": {"r²SCAN": -1.6, "PBEsol": -4.1, "RPBE": -0.8, "spread": 3.3}}, "in_r²SCAN": {"start's_distance_from_the_void_Å": 1.1, "at_the_start": {"neighbours": {"B": {"count": 2, "shortest_Å": 2.55, "mean_Å": 2.57}, "N": {"count": 1, "shortest_Å": 2.24, "mean_Å": 2.24}, "W": {"count": 12, "shortest_Å": 2.65, "mean_Å": 3.03}}, "charge_e": 1.42, "volume_Å³": 12.0, "moment_μB": 0.0, "atoms_near": "N -1.69 1.42 0.38; B 0.96 -2.10 1.10; B 1.88 1.75 0.27; W -2.49 -0.74 -0.51; W 2.36 -0.33 1.32; W -0.21 2.76 -0.28; W -0.07 -1.25 -2.48; W 2.43 0.27 -1.49; W -0.05 -1.00 2.69; W 0.63 1.79 2.32; W -0.83 -2.91 0.22; B -2.04 0.25 -2.38; W -2.18 0.57 2.33; W 1.75 -2.60 -0.98; W -0.34 1.51 -3.05"}, "host_atoms_displaced_over_1_Å_at_the_start": {"B": 1}, "rise_in_the_cell's_pressure_on_insertion_GPa": 3.56, "estimated_change_at_a_relaxed_volume_eV": {"solution_energy": -0.21, "barrier": -0.26}, "at_the_top": {"neighbours": {"B": {"count": 2, "shortest_Å": 2.24, "mean_Å": 2.28}, "N": {"count": 1, "shortest_Å": 2.63, "mean_Å": 2.63}, "W": {"count": 11, "shortest_Å": 2.62, "mean_Å": 3.07}}, "charge_e": 1.3, "volume_Å³": 12.5, "moment_μB": 0.0}, "moving_most_across_the_top": "the guest", "at_the_end": {"neighbours": {"B": {"count": 3, "shortest_Å": 2.32, "mean_Å": 2.61}, "N": {"count": 2, "shortest_Å": 2.24, "mean_Å": 2.28}, "W": {"count": 10, "shortest_Å": 2.65, "mean_Å": 2.97}}, "charge_e": 1.52, "volume_Å³": 11.7, "moment_μB": 0.0}, "jump_Å": 2.38, "neighbours_left_behind": 7, "other_atoms_that_moved_over_1_Å": ["W 2.4", "B 1.6", "W 1.6"], "band": [[0.0, 0.0], [0.1, 0.35], [0.1, 0.34], [0.3, 0.74], [0.4, 0.37], [0.5, 0.69], [1.1, 1.24], [1.5], [2.4, 0.7], [2.5, 0.27], [2.4, -0.01]], "other_bands'_tops_eV": ["8.80 (unfinished)", "2.30 (unfinished)"], "moved_with_spin": false, "rise_in_the_cell's_pressure_from_start_to_top_GPa": 1.85}}, {"cell": 3, "doubts": ["Some of these results are doubtful; see the notes after them."], "solution_energy_eV": {"r²SCAN": -1.41, "PBEsol": -1.43, "RPBE": -1.25}, "barrier_eV": {"r²SCAN": 2.65, "PBEsol": 2.69, "RPBE": 2.6}, "top_over_the_element_eV": {"r²SCAN": 1.24, "PBEsol": 1.27, "RPBE": 1.35}, "end_over_start_eV": {"r²SCAN": 1.17, "PBEsol": 1.28, "RPBE": 1.24}, "log10_of_the_hop's_rate_per_s": {"100 °C": {"r²SCAN": -22.9, "PBEsol": -23.5, "RPBE": -22.3, "spread": 1.2}, "400 °C": {"r²SCAN": -6.7, "PBEsol": -7.0, "RPBE": -6.3, "spread": 0.7}}, "in_r²SCAN": {"start's_distance_from_the_void_Å": 0.4, "at_the_start": {"neighbours": {"B": {"count": 1, "shortest_Å": 2.35, "mean_Å": 2.35}, "N": {"count": 4, "shortest_Å": 2.13, "mean_Å": 2.22}, "W": {"count": 10, "shortest_Å": 2.76, "mean_Å": 3.05}}, "charge_e": 1.83, "volume_Å³": 11.0, "moment_μB": 0.0}, "host_atoms_displaced_over_1_Å_at_the_start": {"B": 1, "N": 1}, "rise_in_the_cell's_pressure_on_insertion_GPa": 3.3, "estimated_change_at_a_relaxed_volume_eV": {"solution_energy": -0.16, "barrier": -0.07}, "at_the_top": {"neighbours": {"B": {"count": 1, "shortest_Å": 2.36, "mean_Å": 2.36}, "N": {"count": 3, "shortest_Å": 2.14, "mean_Å": 2.23}, "W": {"count": 11, "shortest_Å": 2.88, "mean_Å": 3.21}}, "charge_e": 1.78, "volume_Å³": 12.5, "moment_μB": 0.0, "atoms_near": "N 1.37 -1.47 0.73; N 0.58 2.16 -0.35; N -1.92 0.66 -1.08; B -0.45 0.67 2.22; W 2.29 -1.30 -1.15; W -2.65 0.83 0.81; W -1.55 -2.40 -0.78; W -0.76 2.02 -2.03; W 1.22 -0.93 2.68; W 2.16 1.53 -1.75; N 3.29 0.36 -0.13; W -0.64 2.99 1.36; W 0.26 -2.15 -2.68; W -1.99 -1.14 2.60; W 2.30 2.58 0.73; W -2.25 -0.62 -2.65"}, "moving_most_across_the_top": "B, 7.3 Å from the guest", "at_the_end": {"neighbours": {"B": {"count": 2, "shortest_Å": 2.57, "mean_Å": 2.67}, "N": {"count": 3, "shortest_Å": 2.1, "mean_Å": 2.29}, "W": {"count": 12, "shortest_Å": 2.89, "mean_Å": 3.25}}, "charge_e": 1.83, "volume_Å³": 12.7, "moment_μB": 0.0}, "jump_Å": 2.34, "neighbours_left_behind": 7, "other_atoms_that_moved_over_1_Å": ["W 2.2", "N 1.1"], "band": [[0.0, 0.0], [0.1, 0.5], [0.3, 1.36], [0.6, 1.72], [0.9, 2.07], [1.0, 2.4], [1.1, 2.65], [1.2, 2.58], [1.3, 2.24], [1.8, 1.93], [2.3, 1.23]], "other_bands'_tops_eV": ["3.27 (unfinished)", "3.28 (unfinished)", "4.23 (unfinished)", "6.49 (unfinished)"], "moved_with_spin": false, "rise_in_the_cell's_pressure_from_start_to_top_GPa": 0.69}, "notes_on_the_results": {"doubts": ["The motion across the top is chiefly that of other atoms, so the barrier of the hopping atom's own step may differ."]}}, {"cell": 3, "solution_energy_eV": {"r²SCAN": 0.02, "PBEsol": -0.3, "RPBE": -0.02}, "barrier_eV": {"r²SCAN": 2.7, "PBEsol": 3.23, "RPBE": 2.39}, "top_over_the_element_eV": {"r²SCAN": 2.71, "PBEsol": 2.92, "RPBE": 2.37}, "end_over_start_eV": {"r²SCAN": 2.24, "PBEsol": 2.68}, "log10_of_the_hop's_rate_per_s": {"100 °C": {"r²SCAN": -23.5, "PBEsol": -30.7, "RPBE": -19.4, "spread": 11.3}, "400 °C": {"r²SCAN": -7.0, "PBEsol": -11.0, "RPBE": -4.7, "spread": 6.3}}, "in_r²SCAN": {"start's_distance_from_the_void_Å": 1.0, "at_the_start": {"neighbours": {"B": {"count": 3, "shortest_Å": 2.58, "mean_Å": 2.7}, "N": {"count": 3, "shortest_Å": 2.1, "mean_Å": 2.17}, "W": {"count": 11, "shortest_Å": 2.76, "mean_Å": 3.11}}, "volume_Å³": 11.5, "moment_μB": 0.0}, "host_atoms_displaced_over_1_Å_at_the_start": {"N": 1, "W": 1}, "rise_in_the_cell's_pressure_on_insertion_GPa": 3.45, "estimated_change_at_a_relaxed_volume_eV": {"solution_energy": -0.17, "barrier": -0.61}, "at_the_top": {"neighbours": {"B": {"count": 2, "shortest_Å": 2.53, "mean_Å": 2.66}, "N": {"count": 2, "shortest_Å": 2.1, "mean_Å": 2.1}, "W": {"count": 11, "shortest_Å": 2.77, "mean_Å": 3.18}}, "charge_e": 1.65, "volume_Å³": 13.0, "moment_μB": 0.0, "atoms_near": "N 1.83 -0.77 -0.68; N -2.07 0.11 0.41; B -0.32 1.51 2.00; W -1.55 2.25 0.43; W 2.14 -1.06 1.41; B -0.71 2.10 -1.69; W 1.72 1.89 1.31; W 1.29 -0.34 -2.59; W -2.59 -0.17 -1.42; W -1.94 0.00 2.31; W 1.54 -2.76 -1.00; B 0.80 1.93 -2.68; N -0.52 -3.25 -1.06; W -0.54 -2.09 -2.74; W -0.15 -2.23 2.69"}, "moving_most_across_the_top": "the guest", "at_the_end": {"neighbours": {"B": {"count": 3, "shortest_Å": 2.33, "mean_Å": 2.41}, "N": {"count": 2, "shortest_Å": 2.08, "mean_Å": 2.11}, "W": {"count": 11, "shortest_Å": 2.67, "mean_Å": 3.16}}, "charge_e": 1.69, "volume_Å³": 11.7, "moment_μB": 0.0}, "jump_Å": 2.99, "neighbours_left_behind": 9, "other_atoms_that_moved_over_1_Å": ["W 2.2", "N 1.1", "B 1.1"], "band": [[0.0, 0.0], [0.1, 0.41], [0.1, 1.73], [0.1, 1.31], [0.4, 0.71], [0.9, 1.81], [2.3, 2.81], [2.8, 2.69], [2.9, 2.36], [2.9, 2.51], [3.0, 2.16]], "other_bands'_tops_eV": ["5.81 (unfinished)"], "moved_with_spin": false, "rise_in_the_cell's_pressure_from_start_to_top_GPa": 3.84}}], "run_times": ["a search for paths on the learned potential PET-MAD-S 1.6 (111 atoms): 4,224 s on 16 vCPUs (AMD EPYC).", "r²SCAN relaxations and elastic bands in our DFT code, for a guest in a void, 16 runs (111 atoms): 32 to 154 s each on one H100.", "searches for saddles and their ends with a learned potential, and not DFT, 7 runs (111 atoms): 55 to 146 s each on one shared H100.", "a search for paths on the learned potential PET-MAD-S 1.6, 3 runs (111 atoms): 1,183 to 2,269 s each on 4 vCPUs (AMD EPYC).", "searches for lower electronic states, and single points in r²SCAN, PBEsol and RPBE, in our DFT code, 6 runs (111 atoms): 82 to 88 s each on one H100.", "r²SCAN relaxation of an element's crystal in our DFT code (2 atoms): 12 s on 8 vCPUs (AMD EPYC).", "PBEsol relaxation of an element's crystal in our DFT code (2 atoms): 8 s on 8 vCPUs (AMD EPYC).", "RPBE relaxation of an element's crystal in our DFT code (2 atoms): 9 s on 8 vCPUs (AMD EPYC).", "searches for lower electronic states, and single points in r²SCAN, PBEsol and RPBE, in our DFT code, 3 runs (110 atoms): 34 to 39 s each on one H200."]}